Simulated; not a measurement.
{"formula": "TiWC", "space_group": "P2_1/c", "property": "orbital make-up of the electronic states", "method": {"name": "r²SCAN, with Löwdin's projections of the states", "program": "our DFT code", "known_error": "In our tests on 61 crystals, our DFT code and VASP agreed within 0.05 eV on a centre and 1 point on a share nine times in ten, but another choice of orbitals often changes a share by 10 to 60% of itself, and typically moves a centre by 0.1 eV, or by 0.3 for an early metal's d and 0.7 for a metal's p."}, "notes": ["Our DFT code projects the states on free atoms' orbitals, made orthogonal by Löwdin's method, and our own script averages over energy, so counts and shares are approximate.", "A shell's centre is the mean energy of the middle 80% of its filled states, over all its element's atoms, and its marks are the means around their 10% and 90% points. Its count includes its share of the bonds, so a formally empty shell has one too.", "Energies are from the Fermi level, and states are counted down to −17 eV. A shell may have gaps between its marks, so its centre is a mean and needn't be a level. Weight in a distant band can pull a mark far out, and the centre too.", "Densities of states are of both spins, and are converged to about 5%, except beside narrow peaks and in dips. Those at the Fermi level are averaged over about 0.1 eV, so beside a steep edge they take in its tail.", "The rest of the states lies in shells that aren't named, such as most elements' outer s, or in no orbital, as between the atoms. Most metals' empty p shells aren't projected on, so their neighbours' counts and shares take in part of that weight.", "These states are calculated without spin–orbit coupling, which would split W 5d."], "structure": {"cell": {"a": 4.754, "b": 6.023, "c": 5.237, "beta": 90.5}, "sites": [["Ti", "4e", 0.2421, 0.1258, 0.0831], ["W", "4e", 0.2512, 0.6231, 0.0821], ["C", "4e", 0.4992, 0.1259, 0.7497]], "relaxed_in": "r²SCAN", "starting_structure": "a calculated one from the Alexandria database"}, "values": {"filled_shells": {"Ti 3d": {"electrons_per_atom": 2.8, "centre_eV": -2.39, "lower_mark_eV": -6.7, "upper_mark_eV": -0.5}, "W 5d": {"electrons_per_atom": 4.8, "centre_eV": -3.32, "lower_mark_eV": -7.7, "upper_mark_eV": -0.9}, "C 2p": {"electrons_per_atom": 3.3, "centre_eV": -4.87, "lower_mark_eV": -6.6, "upper_mark_eV": -2.3}}, "states_at_the_fermi_level_per_eV_per_atom": 0.25, "mean_states_per_eV_per_atom_in_ranges_from_the_fermi_level": {"−1.5 to 0 eV": 0.53, "−0.3 to 0 eV": 0.26, "0 to 0.3 eV": 0.33, "0 to 1.5 eV": 0.46}, "shares_at_the_fermi_level_percent": {"Ti 3d": 48, "W 5d": 43, "C 2p": 5, "the rest": 4}, "states_at_the_fermi_level_per_eV_per_atom_of_its_element": {"Ti 3d": 0.37, "W 5d": 0.33, "C 2p": 0.035}}, "ground_state": {"method": "r²SCAN", "program": "our DFT code", "energy_above_hull_meV_per_atom": 140, "magnetic_order": "none"}, "notes_on_the_results": {"notes": ["Within 1.5 eV of the Fermi level the density of states, per eV and atom and averaged over about 0.1 eV, is highest (0.76) at the lower end of that range. Within 1.5 eV of the Fermi level it is lowest (0.24) at −0.10 eV."]}, "run_times": {"this_property": ["Our DFT code, r²SCAN single point with density of states (12 atoms, 336 k-points, 2,002-point k-mesh for the density of states): 52 s on 16 vCPUs (Intel Xeon)."]}}